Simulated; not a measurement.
{"formula": "Ca2Tl8Pb", "space_group": "P4/mmm", "property": "core-level shift in X-ray photoemission", "of": {"line": "Ca 2p", "reference": "calcium, in space group 225"}, "method": {"name": "r²SCAN without spin–orbit coupling, with a core electron lifted to the Fermi level on one atom in a supercell of 44 atoms, and the valence electrons relaxed (ΔSCF). Our own script subtracts the reference crystal's result", "program": "VASP 6.6.1", "known_error": "In our tests on 43 lines of metals it missed the measured shifts by 0.3 eV on average, and Pd's and Pt's in intermetallics were about 0.6 too high."}, "notes": ["A positive shift is a higher binding energy than the reference's. The initial-state part is from the level's depth in the ground state, and the screening part is positive where the hole is screened less well than in the reference. Satellites, vibrations and surfaces are left out.", "The level's depth is from the crystal's own cell, and the screening part from two runs of the supercell with the same settings, with the hole and without. There the hole's atom is a species of its own, and the others may have softer PAW files.", "The reference was calculated at its measured structure."], "structure": {"cell": {"a": 4.887, "c": 13.779}, "sites": [["Ca", "2g", 0, 0, 0.329], ["Tl", "2e", 0, 0.5, 0.5], ["Tl", "2h", 0.5, 0.5, 0.3299], ["Tl", "4i", 0, 0.5, 0.155], ["Pb", "1a", 0, 0, 0]], "relaxed_in": "r²SCAN", "starting_structure": "a calculated one from the Alexandria database"}, "values": {"binding_energy_from_the_fermi_level_eV": 345.92, "binding_energy_shift_eV": -0.28, "initial_state_part_eV": -0.24, "screening_part_eV": -0.04, "counted_from": "the Fermi level", "reference_counted_from": "the Fermi level"}, "ground_state": {"method": "r²SCAN", "program": "our DFT code", "energy_above_hull_meV_per_atom": 61, "magnetic_order": "none"}, "repeats": [{"of": "a core-hole calculation", "report": ["Binding energies of Ca 2p3/2 by our DFT code in r²SCAN, with a hole in the same supercell and on the same scale: Ca 345.93 eV. Their zero is corrected by VASP's finer mesh of k-points, so this doesn't check where that lies. Less VASP's initial-state estimate, they leave a mean screening shift of −0.03 eV. Whether the crystal is treated as a metal is taken from VASP.", "The second screening shift is our DFT code's whole shift less VASP's initial-state estimate, so it includes any difference between the codes' ground-state levels."], "run_times": {"this_calculation": ["Our DFT code, r²SCAN ΔSCF core-level binding energy from a ground state and a core-hole run, 2 runs: 38 s (27 atoms, 3×3×3 k-mesh) and 3.0 min (44 atoms, 36 k-points) on 16 vCPUs (Intel Xeon)."]}}], "run_times": {"this_property": ["Its runs, timed or not, include those on its reference."]}}